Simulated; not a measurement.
{"formula": "Ta2FeRu5B2", "space_group": "P4/mbm", "property": "altermagnetism and spin splitting", "method": {"name": "r²SCAN", "program": "dft", "known_error": "Its classing of a given order agreed with a second analysis for all 137 antiferromagnets in our tests, and r²SCAN overstated the largest splitting by 40% in the one metal that we set against photoemission (Yang et al., arXiv:2405.12575)."}, "notes": ["The remaining notes are on the crystal's structure and ground state.", "r²SCAN can give a metal moments that are too large, or that the real one lacks, and can choose the wrong order."], "structure": {"cell": {"a": 9.202, "c": 2.99}, "sites": [["Ta", "4g", 0.1767, 0.6767, 0], ["Fe", "2a", 0, 0, 0], ["Ru", "2c", 0, 0.5, 0.5], ["Ru", "8j", 0.0716, 0.2139, 0.5], ["B", "4g", 0.375, 0.875, 0]], "relaxed_in": "r²SCAN", "starting_structure": "a calculated one from the Alexandria database"}, "values": {"is_altermagnet": true, "largest_spin_moment_within_a_sphere_μB": 3.23, "wave_type": "g", "mean_splitting_in_the_top_1_eV_of_filled_states_eV": 0.019, "mean_splitting_in_the_bottom_1_eV_of_empty_states_eV": 0.018, "largest_splitting_in_those_filled_states_eV": 0.178, "largest_spin_polarisation_of_a_current_percent": 0, "is_clearly_below_other_sorts_of_order": true, "best_other_order_less_best_altermagnet_meV_per_magnetic_atom": 16}, "ground_state": {"method": "r²SCAN", "program": "dft", "energy_above_hull_meV_per_atom": 0, "magnetic_order": "antiferromagnetic"}, "notes_on_the_results": {"notes": ["In the calculated order, spins are parallel out to 5.98 Å, and opposed in all of the Fe–Fe pairs at 6.51 Å and in all at 7.16 Å. The real crystal's pattern can be another.", "It is an altermagnet, of g-wave type. No translation or inversion takes one spin's atoms to the other's, but a twofold rotation does. So the two spins' bands are split, with a sign that changes across four surfaces through Γ. Of the orders that were searched, the best that isn't an altermagnet lies 19 meV per Fe higher. That compares the best order of each sort on the structure and k-points of the search's rougher runs, and so leaves out what each gains by relaxing. The two oppose about the same shares of the near pairs of spins, so a list of orders by those shares may show them as one. An order that alternates from cell to cell is no altermagnet. For each of the 5 distinct ways to double the cell, the one that is most like this order was also run, with no atom moved from this order's own relaxed structure. The lowest of those, which alternates across the (100) planes, lies 16 meV per Fe higher. The energy that is given for the best other order counts the lowest of the doubled cells too.", "The splittings leave out spin–orbit coupling, and are between each band and the same band of the other spin at its k-point. A mean splitting is over a mesh of 251 k-points that is skewed to keep off the planes where symmetry allows no splitting. The largest splitting found in the top 1 eV of the filled states is 0.18 eV, between −1.13 and −0.95 eV from the Fermi level, at a point near k = (0.36, 0.19, 0.33). Bands are paired in order of energy, which understates a splitting where they cross. By its symmetry, a current is unpolarised in every direction. Here k is in the reciprocal axes of the conventional cell."]}, "run_times": {"this_property": ["r²SCAN single point with band energies (20 atoms, 352 k-points, bands at 125 k-points, spin-polarised): 92 s on 16 vCPUs (Intel Xeon).", "r²SCAN single point, 6 runs (spin-polarised): from 8 s (20 atoms, 160 k-points) to 76 s (40 atoms, 80 k-points) on 16 vCPUs, summing to 4.2 min.", "Together these used 91 vCPU-minutes."]}}